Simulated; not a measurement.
{"formula": "BaPdScTe3", "space_group": "P2_1/m", "property": "Bader charges", "method": {"name": "r²SCAN+rVV10, with Bader's analysis of the density", "program": "our DFT code", "known_error": "In our tests on over 100 crystals, our DFT code's and VASP's mean charges of an element differed by 0.01 e in the median, and by about 0.3 e at most, in perchlorates, where our DFT code's match a calculation with all the electrons."}, "notes": ["Sites are numbered by element in the order of the structure's list, and are given only where an element's atoms differ by 0.05 e or more.", "A Bader charge is not an oxidation state: in a salt it's usually smaller, and in an alloy it also counts how the atoms share the space.", "Our own script averages the atoms' charges, and gives any maximum of the density on a bond between two like atoms of a non-metal or metalloid to those atoms.", "Electrons between the atoms, as in an electride, count as an atom's unless the density has a maximum there.", "The values leave out spin–orbit coupling."], "structure": {"cell": {"a": 8.861, "b": 4.348, "c": 9.843, "beta": 105.82}, "sites": [["Ba", "2e", 0.1967, 0.25, 0.2551], ["Pd", "2e", 0.082, 0.25, 0.5826], ["Sc", "2e", 0.6798, 0.25, 0.1522], ["Te", "2e", 0.1107, 0.25, 0.8758], ["Te", "2e", 0.5462, 0.25, 0.841], ["Te", "2e", 0.7654, 0.25, 0.4576]], "relaxed_in": "r²SCAN+rVV10", "starting_structure": "a calculated one from the Alexandria database"}, "values": {"mean_charges_e": {"Ba": 1.38, "Pd": -0.25, "Sc": 1.69, "Te": -0.94}, "charges_of_unlike_sites_e": {"Te1": -1.09, "Te2": -1.21, "Te3": -0.52}, "mean_basin_volumes_Å3": {"Ba": 28.0, "Pd": 20.4, "Sc": 11.9, "Te": 40.7}}, "ground_state": {"method": "r²SCAN+rVV10", "program": "our DFT code", "energy_above_hull_meV_per_atom": 58, "magnetic_order": "none"}, "run_times": {"this_property": ["Our DFT code, r²SCAN+rVV10 single point with Bader charges (12 atoms, 240 k-points): 24 s on 16 vCPUs (AMD EPYC)."]}}